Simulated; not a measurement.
{"material": "amorphous Si₉₄La₆ oxide", "nominal_atomic_percent": {"La": 2.02, "O": 66.33, "Si": 31.65}, "how_its_cells_were_made": "The learned potential PET-MAD-S 1.6 cooled 6 melts of about 101 atoms (starting temperature 4400 to 4500 K) at 96 to 99 K/ps, with its pressure corrected to DFT's, to 45% of their starting temperature, and then to 300 K in a few ps. VASP, in r²SCAN+rVV10 without spin, then relaxed each glass's atoms and volume at 0 K. Springs kept the hot anions from pairing. So fast a quench leaves more disorder than a real glass has, and the composition may really crystallise or unmix.", "cell": "Number 4 of 6. One cell's values scatter about the glass's.", "atoms_in_the_cell": {"La": 2, "O": 67, "Si": 32}, "structure": {"method": "A learned potential's quench, last relaxed in r²SCAN+rVV10 by our DFT code.", "cubic_cell_side_angstrom": 11.563, "positions_angstrom": {"La": [[10.52, 9.27, 9.21], [0.92, 4.93, 9.08]], "O": [[4.87, 1.66, 11.07], [4.45, 7.75, 10.27], [6.84, 5.21, 5.01], [7.55, 5.45, 7.56], [4.55, 3.04, 8.79], [10.89, 10.95, 10.57], [3.37, 9.93, 9.36], [3.49, 8.43, 2.7], [1.59, 6.66, 6.31], [10.79, 4.79, 11.27], [1.56, 9.18, 6.62], [11.48, 1.94, 10.28], [0.18, 4.9, 5.06], [5.22, 1.71, 2.13], [8.93, 6.32, 3.83], [9.32, 1.31, 0.07], [7.17, 0.18, 1.29], [8.48, 7.86, 7.89], [2.9, 5.1, 8.29], [0.96, 1.21, 3.23], [9.35, 1.07, 9.08], [5.04, 10.67, 2.55], [3.49, 7.88, 7.79], [2.29, 3.46, 2.72], [0.91, 7.48, 8.68], [1.61, 1.76, 0.76], [1.98, 3.36, 10.19], [1.52, 5.1, 0.86], [0.8, 11.39, 5.39], [6.82, 1.8, 9.43], [5.1, 4.77, 6.92], [9.6, 10.67, 1.43], [9.54, 5.95, 9.38], [8.12, 2.61, 7.38], [11.4, 3.35, 1.92], [4.81, 9.31, 4.78], [0.14, 10.28, 3.08], [9.19, 10.55, 4.01], [1.82, 6.48, 3.66], [9.07, 1.19, 5.41], [5.81, 6.09, 0.33], [11.25, 10.66, 7.67], [10.66, 3.17, 6.86], [3.92, 3.69, 0.75], [5.3, 5.39, 9.45], [8.82, 3.53, 9.8], [10.07, 5.83, 6.89], [4.22, 6.77, 4.57], [4.59, 0.51, 8.73], [2.25, 11.53, 7.55], [3.7, 5.79, 2.16], [9.06, 1.29, 2.73], [6.91, 0.45, 3.9], [6.48, 3.48, 0.59], [2.69, 10.73, 3.7], [8.3, 5.29, 0.17], [10.88, 5.99, 2.11], [2.29, 0.67, 10.08], [7.0, 5.23, 2.46], [9.17, 3.85, 5.17], [5.84, 9.04, 8.46], [6.0, 7.27, 6.35], [9.91, 8.41, 2.51], [6.6, 7.54, 3.82], [8.26, 9.69, 9.6], [7.03, 7.3, 9.94], [11.18, 7.34, 4.49]], "Si": [[5.22, 1.77, 9.49], [4.0, 9.82, 3.43], [1.5, 1.94, 10.7], [10.24, 7.01, 3.21], [10.3, 0.84, 10.39], [7.34, 8.59, 8.98], [10.13, 9.98, 2.79], [5.42, 7.81, 4.93], [10.44, 4.54, 5.93], [1.89, 7.82, 7.44], [9.22, 2.56, 6.21], [1.16, 2.39, 2.18], [8.87, 6.28, 7.91], [4.31, 8.68, 8.94], [6.34, 5.66, 6.48], [7.34, 6.08, 3.76], [9.29, 4.84, 10.57], [3.1, 11.46, 8.92], [2.87, 4.52, 1.63], [4.39, 4.58, 8.38], [5.62, 6.64, 10.4], [6.07, 0.36, 2.48], [8.27, 2.24, 8.95], [0.85, 6.39, 4.93], [8.78, 0.49, 1.32], [5.11, 2.61, 0.77], [8.54, 0.49, 4.06], [1.03, 10.71, 6.84], [1.17, 11.28, 3.84], [11.51, 4.81, 1.21], [3.32, 6.91, 3.25], [6.87, 5.01, 0.89]]}}, "density": {"method": "The volume that VASP's r²SCAN+rVV10 gave after the learned potential's quench.", "known_error": "It was 4% from the measured density (root mean square) in 45 oxide glasses and dense films.", "g_per_cm3": 2.42}, "thermal_conductivity": {"method": "Calculated by the harmonic theory of Allen and Feldman, in r²SCAN+rVV10 without spin, by our plane-wave PAW DFT code. That relaxed the cell's atoms again at its volume, to 0.003 eV/Å, and found its force constants by perturbation theory, at 500 eV and Γ. They were interpolated to 4×4×4 wavevectors, with the long-ranged forces of the Born charges. A mode's diffusivity sums its couplings to the others by the heat flux, and we gave that sum's delta function a Gaussian's standard deviation of 1.5 meV, which is four spacings of the lower half of the modes. The modes have Bose–Einstein statistics, and the structure is frozen at every temperature. Anharmonicity, the long free paths of sound waves, any electrons' heat and a film's interfaces are left out.", "known_error": "It usually reads low, and it failed its check on films. For about 55 bulk oxide glasses at room temperature, it gave a median 0.8 of the measured value, and 0.65 to 1.1 for eight in ten. About a quarter of those were measured as diffusivities, which we multiplied by our own heat capacities. For 19 oxide and nitride films the median was 0.8 too, but that range was 0.5 to 1.6, and it predicted the changes between one laboratory's films no better than assuming none. In–Zn and In–Ga–Zn oxides read 0.45 to 0.75, and no oxide of Hf or Zr could be checked. Other temperatures are nearly unchecked, and the cold values can be much lower still, as Si₃N₄'s was at 100 K.", "at_300_k_w_per_m_k": 0.836, "along_x_y_and_z_at_300_k_w_per_m_k": [0.911, 0.841, 0.757], "by_temperature_w_per_m_k": {"100 K": 0.425, "150 K": 0.583, "200 K": 0.694, "250 K": 0.775, "300 K": 0.836, "400 K": 0.922, "500 K": 0.975, "600 K": 1.01}}, "dielectric_response": {"method": "Perturbation theory in r²SCAN+rVV10 by our DFT code, on a shifted 2×2×2 mesh, with the ions' part from the harmonic modes at Γ. One soft mode can dominate that part in a cell.", "known_error": "These weren't themselves checked against measurements. In 356 oxide cells both constants were a median 2% above those of a method in VASP, whose static constant erred by about 25% against measured oxides. That one was 1.6 to 1.8 times too high for five of nine films with much La or Zr, and only 0.4 to 0.6 of the four highest measured constants, those of Nb₂O₅, SrTa₂O₆, LaLuO₃ and a bismuth borate.", "electronic_dielectric_constant": 2.21, "static_dielectric_constant": 4.59, "mean_born_charges_e": {"La": 3.61, "O": -1.63, "Si": 3.19}}, "run_times": ["r²SCAN+rVV10 relaxation, perturbation theory with a field and Allen–Feldman sums in our DFT code (101 atoms): 561 s on 16 vCPUs (AMD EPYC)."]}